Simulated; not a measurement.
{"formula": "NaSn3SbTe5", "space_group": "R3m", "property": "relaxed structure and formation energy", "method": {"name": "r²SCAN+rVV10", "program": "our DFT code"}, "notes": ["A learned potential took the relaxation's first steps, and DFT finished it. No distortion of lower symmetry was looked for, except any that an order of spins or orbitals brings, so the crystal may be unstable against one.", "The hull is built from a list of measured and predicted phases of these elements, in the same method. Most of those were relaxed by a learned potential and then loosely by DFT, which in a few left the potential's cell as it was.", "A label such as Sn1 counts that element's sites, in the structure's order.", "Our list of phases has no other structure of this formula, so none was compared.", "Without spin–orbit coupling, a narrow gap in r²SCAN+rVV10 of a compound of Sb, Te, Hg or Tl can be too wide as well as too narrow.", "With spin–orbit coupling a gap in r²SCAN+rVV10 is usually too narrow, so it needn't be nearer the real one than the gap without."], "caution": "Some of these results are doubtful; see the notes after them.", "structure": {"cell": {"a": 4.427, "c": 56.178}, "sites": [["Na", "3a", 0, 0, 0], ["Sn", "3a", 0, 0, 0.1985], ["Sn", "3a", 0, 0, 0.3974], ["Sn", "3a", 0, 0, 0.7977], ["Sb", "3a", 0, 0, 0.5999], ["Te", "3a", 0, 0, 0.1017], ["Te", "3a", 0, 0, 0.2977], ["Te", "3a", 0, 0, 0.5021], ["Te", "3a", 0, 0, 0.7014], ["Te", "3a", 0, 0, 0.9022]], "relaxed_in": "r²SCAN+rVV10", "before_relaxation": {"source": "a calculated one, made by putting other elements into a structure from the Materials Project or the Crystallography Open Database and relaxing it with the learned potential PET-OMat", "space_group": "R3m", "cell": {"a": 4.478, "c": 57.333}, "sites": [["Na", "3a", 0, 0, 0], ["Sn", "3a", 0, 0, 0.1983], ["Sn", "3a", 0, 0, 0.3969], ["Sn", "3a", 0, 0, 0.7972], ["Sb", "3a", 0, 0, 0.599], ["Te", "3a", 0, 0, 0.102], ["Te", "3a", 0, 0, 0.2959], ["Te", "3a", 0, 0, 0.5026], ["Te", "3a", 0, 0, 0.7011], ["Te", "3a", 0, 0, 0.9018]]}}, "values": {"formation_energy_eV_per_atom": -0.381, "energy_above_hull_meV_per_atom": 2, "cohesive_energy_eV_per_atom": 3.07, "band_gap_eV": 0.19, "gap_is_direct": true, "least_direct_gap_eV": 0.19, "density_g_per_cm3": 5.95, "volume_Å3_per_atom": 31.79, "magnetic_order": "none", "formation_energy_with_spin_orbit_eV_per_atom": -0.37, "band_gap_with_spin_orbit_eV": 0.0, "states_at_fermi_level_with_spin_orbit_per_eV_per_atom": 0.008, "dimensions_of_bonding": 3, "is_polar": true, "nearest_neighbours_Å": {"Sn–Te": 3.04, "Sb–Te": 3.1, "Na–Te": 3.21}, "neighbours": {"Na": "6 Te (3 at 3.21 and 3 at 3.25 Å) [NaTe₆ octahedron, angles 86 to 93°]", "Sn1, Sn2 and Sn3": "6 Te at 3.04 to 3.32 Å [SnTe₆ octahedron, angles 84 to 93°]", "Sb": "6 Te at 3.10 Å [SbTe₆ octahedron]", "Te1 and Te3": "6 Sn at 3.04 to 3.32 Å", "Te2": "3 Sb at 3.10 Å and 3 Na at 3.25 Å", "Te4": "3 Sn at 3.04 Å and 3 Na at 3.21 Å", "Te5": "3 Sb at 3.10 Å and 3 Sn at 3.30 Å"}, "lowest_mixture_of_other_formulas": [{"formula": "SnTe", "space_group": "Fm-3m", "share_of_atoms": 0.6, "formation_energy_eV_per_atom": -0.283, "structure_is_from": "the Materials Project"}, {"formula": "NaSbTe2", "space_group": "R-3m", "share_of_atoms": 0.4, "formation_energy_eV_per_atom": -0.532, "structure_is_from": "the Materials Project"}], "energy_above_that_mixture_meV_per_atom": 2}, "notes_on_the_results": {"notes": ["The values with spin–orbit coupling rest on a further run, with no atom moved. All the others leave it out. In our tests on six compounds, our DFT code and VASP differed by 0.01 eV per atom on average in the coupling's effect on the formation energy. The states at the Fermi level that it has with the coupling are averaged over about 0.1 eV, and the mesh of k-points doesn't resolve so few.", "With a gap as narrow as this crystal's, r²SCAN+rVV10 can put the wrong valley lowest, as it does in Ge.", "Through its 6 Te, Na shares edges with 6 Na, 3 Sn and 3 Sb, and corners with 3 Sn and 3 Sb. Through its 6 Te, Sn1 shares edges with 9 Sn and 3 Sb, and corners with 3 Sn (Sn–Te–Sn 174°) and 3 Sb. Through its 6 Te, Sn2 shares edges with 3 Na and 9 Sn, and corners with 3 Na and 3 Sn (Sn–Te–Sn 173°). Through its 6 Te, Sn3 shares edges with 12 Sn, and corners with 6 Sn (Sn–Te–Sn 173 to 174°). Through its 6 Te, Sb shares edges with 3 Na, 3 Sn and 6 Sb, and corners with 3 Na and 3 Sn.", "The formation energy is relative to bcc Na, grey Sn, rhombohedral Sb and trigonal Te.", "No moments survive from a start with parallel spins.", "The band gap is direct, at Γ.", "With spin–orbit coupling any gap is at most 0.02 eV."], "on_the_method": {"known_error": "On compounds with a large volume per atom in our tests, it missed measured formation enthalpies by 0.06 eV per atom and volumes by 1.7% on average. Its competing phases and elements may have used any of our builds. Put on one zero, their energies agreed within 0.13 meV per atom in nine of ten, but about one magnetic run in fifty ended in another state."}}, "run_times": {"relaxation_and_ground_state": ["The learned potential PET-MAD, first guess at the structure, which DFT may not use (10 atoms): 12 s on 4 vCPUs (Intel Xeon).", "Our DFT code, r²SCAN+rVV10 single point, 4 runs (10 atoms): from 7 s (49 k-points, light settings) to 27 s (25 k-points, spin-polarised) on 4 vCPUs, summing to 57 s.", "Our DFT code, r²SCAN+rVV10 relaxation (10 atoms, 100 k-points, 9 steps): 45 s on 4 vCPUs (Intel Xeon 6975P-C).", "Our DFT code, r²SCAN+rVV10 relaxation (10 atoms, 169 k-points, 5 steps): 13 s on 16 vCPUs (Intel Xeon).", "Our DFT code, r²SCAN+rVV10 single point with band energies, 3 runs (10 atoms, 100 k-points): from 16 s (bands at 8 k-points) to 53 s (bands at 58 k-points) on 4 vCPUs (Intel Xeon), summing to 85 s.", "Our DFT code, r²SCAN+rVV10+SOC single point with band energies (10 atoms, 49 k-points, bands at 9 k-points): 42 s on 4 vCPUs (Intel Xeon 6975P-C).", "Our DFT code, r²SCAN+rVV10+SOC single point with density of states (10 atoms, 100 k-points, 800-point k-mesh for the density of states): 4.0 min on 16 vCPUs (Intel Xeon).", "Together these used 83 vCPU-minutes."]}}